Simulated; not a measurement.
{"formula": "YFe2SiB", "space_group": "I4mm", "property": "magnetic ordering temperature, exchange couplings and magnons", "method": {"name": "r²SCAN linear response, with a classical Monte Carlo", "program": "The DFT code and UppASD 6.0.2"}, "notes": ["These values belong to the calculated collinear order, which may well not be the real one, and another order would have others.", "The spins are turned slightly, with all the electrons free to relax, and the energy is mapped on E = −Σ J e·e over pairs of unit vectors, so a positive J favours parallel spins.", "The Curie–Weiss temperature is much rougher than an ordering temperature, and can have the wrong sign where couplings compete.", "A coupling's neighbours are the number of such pairs that an atom of its first site has, on average.", "The remaining notes are on the crystal's structure and ground state.", "r²SCAN puts the magnetic metals Cr, Fe and Co too low in energy beside many of their compounds, so one that has been made can seem unstable, most of all where that element is among its competing phases.", "r²SCAN can give a metal moments that are too large, or that the real one lacks, and can choose the wrong order."], "caution": "Some of these results are doubtful; see the notes after them.", "values": {"neel_temperature_K": 322, "mean_field_temperature_K": 390, "curie_weiss_temperature_K": 188, "model_keeps_the_order": true, "magnon_bandwidth_meV": 244, "fastest_magnon_speed_km_per_s": 30, "slowest_magnon_speed_km_per_s": 24, "mean_spins_with_what_they_induce_μB": {"Fe": 1.82}, "chief_couplings": [{"pair": "Fe–Fe", "distance_Å": 2.58, "neighbours": 4, "spins": "parallel", "J_meV": 10.4}, {"pair": "Fe–Fe", "distance_Å": 3.64, "neighbours": 2, "spins": "parallel", "J_meV": 9.5}, {"pair": "Fe–Fe", "distance_Å": 3.64, "neighbours": 2, "spins": "parallel", "J_meV": -3.4}, {"pair": "Fe–Fe", "distance_Å": 5.15, "neighbours": 4, "spins": "parallel", "J_meV": -9.1}, {"pair": "Fe–Fe", "distance_Å": 5.64, "neighbours": 8, "spins": "opposed", "J_meV": -1.8}, {"pair": "Fe–Fe", "distance_Å": 5.76, "neighbours": 8, "spins": "parallel", "J_meV": 6.9}, {"pair": "Fe–Fe", "distance_Å": 6.2, "neighbours": 4, "spins": "opposed", "J_meV": 3.6}, {"pair": "Fe–Fe", "distance_Å": 6.2, "neighbours": 4, "spins": "opposed", "J_meV": -1.2}]}, "structure": {"cell": {"a": 3.643, "c": 10.031}, "sites": [["Y", "2a", 0, 0, 0], ["Fe", "4b", 0, 0.5, 0.2321], ["Si", "2a", 0, 0, 0.3796], ["B", "2a", 0, 0, 0.6065]], "relaxed_in": "r²SCAN", "starting_structure": "a calculated one from the Open Quantum Materials Database"}, "ground_state": {"method": "r²SCAN", "program": "dft", "energy_above_hull_meV_per_atom": 98, "magnetic_order": "antiferromagnetic"}, "notes_on_the_results": {"notes": ["In this calculation it is a metal. The moment on B (0.13 μB) counts as induced, and not as a spin. Induced moments are by Hirshfeld's partitioning.", "All of one atom's couplings add up to: Fe +101 meV. In such a sum each counts as positive where it favours this order. The model fades them out between 12 and 24 Å, and each sum is of the faded ones, though the chief couplings are given whole. In the model, parallel spins lie 26 meV per spin above this order, with the structure held.", "In the model this order is stable against every small turn, so no spiral, canting or other order lies lower.", "Couplings that oppose this order cancel 46% of those that favour it. The Monte Carlo's figure is sensitive to errors in that share.", "The magnons are from linear spin-wave theory without anisotropy. The higher magnons would be broadened by the electrons' spin flips.", "The response is on a k-mesh of 980 points, with a smearing of 0.1 eV.", "A metal's distant couplings converge slowly. In our test on 142 metals of up to 16 atoms, by the force theorem, a k-mesh 1.5 times as fine, with the couplings faded out by 36 Å, changed the mean-field temperature by a median 1%. It changed those stiffnesses and magnon speeds that we would give as values by a median 3%, and one in ten by over 14%, and it reversed the order's stability against small turns in 9 of the metals."]}, "run_times": {"this_property": ["r²SCAN single point (10 atoms, 128 k-points, spin-polarised, light settings): 22 s on 4 vCPUs (Intel Xeon).", "r²SCAN single point with exchange couplings (10 atoms, 980 k-points, spin-polarised): 16 min on 16 vCPUs (Intel Xeon).", "UppASD, classical Heisenberg Monte Carlo temperature scan with the model's ground state and spin waves (4 spins and 3,512 couplings per cell, supercells of some thousands of spins): 7.0 min on 4 vCPUs (AMD EPYC).", "Together these used 4.7 vCPU-hours."]}}